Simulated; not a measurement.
{"formula": "SrNi(SO4)2", "space_group": "R-3", "property": "magnetic ground state among collinear orders", "method": {"name": "r²SCAN+U (U = 2.4 eV on Ni)", "program": "dft", "known_error": "On oxides and halides with a U in our tests, it told rightly whether a magnet has a net moment or is an antiferromagnet in 158 of 184, missed measured ordered moments by 0.3 μB on average, and gave an order to 10 of 11 that really have none. Its competing phases and elements may have used one too. Put on one zero, their energies agreed within 0.13 meV per atom in nine of ten, but about one magnetic run in fifty ended in another state."}, "notes": ["The moments are spins alone, and a site's is that within a sphere whose radius is about 0.4 of its atom's shortest bond.", "In our tests on oxides of divalent Mn or Ni, the gap in r²SCAN with a U was mostly too narrow, by up to 1.8 eV."], "caution": "Some of these results are doubtful; see the notes after them.", "structure": {"cell": {"a": 4.764, "c": 21.249}, "sites": [["Sr", "3a", 0, 0, 0], ["Ni", "3b", 0, 0, 0.5], ["S", "6c", 0, 0, 0.2459], ["O", "6c", 0, 0, 0.3158], ["O", "18f", 0.0083, 0.3002, 0.225]], "relaxed_in": "r²SCAN+U (U = 2.4 eV on Ni)", "starting_structure": "a calculated one from the Alexandria database"}, "values": {"magnetic_order": "ferromagnetic", "kind_of_order_is_decided_in_this_method": false, "net_moment_μB_per_formula_unit": 2.0, "magnetisation_T": 0.17, "site_moments_μB": {"Ni": 1.75}, "list_of_orders": [{"order": "spins opposed in none of the Ni–Ni pairs at 4.76 Å and all at 7.60 Å", "energy_meV_per_magnetic_atom": 0.0}, {"order": "parallel spins", "energy_meV_per_magnetic_atom": 0}, {"order": "spins opposed in 2/3 of the Ni–Ni pairs at 4.76 Å and 1/3 at 7.60 Å", "energy_meV_per_magnetic_atom": 0.2}, {"order": "spins opposed in 2/3 of the Ni–Ni pairs at 4.76 Å and 2/3 at 7.60 Å", "energy_meV_per_magnetic_atom": 0.2}]}, "ground_state": {"method": "r²SCAN+U", "program": "dft", "energy_above_hull_meV_per_atom": 23}, "notes_on_the_results": {"notes": ["By their coarse meshes of k-points, the list's energies can be several meV off.", "The lowest orders that were compared lie within 1 meV per magnetic atom of each other, so in this method the crystal would order only below about 10 K, if at all, unless other pairs of spins couple more strongly.", "The magnetic order is undecided, since the lowest states are too close to rank with confidence. One of them has opposed spins and no net moment, and the values are for another.", "This is the lowest state found from five collinear starts. The list's distances and energies, per Ni, are from rougher runs with fewer k-points, on the structure relaxed from parallel spins. With the full k-points, and relaxed only where that promised a gain, the best other state lies within 0.1 meV per Ni of it. The list leaves out the state without moments, which lies at +2928."]}}